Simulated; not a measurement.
{"formula": "Cu2HgSiTe4", "space_group": "I-42m", "property": "point defect", "of": {"defect": "Te vacancy"}, "method": {"name": "r²SCAN+rVV10 supercell at one k-point, searched from several starting structures in PBEsol, corrected for its size, and set against HSE06's band edges, with the energies of the states that are stable or nearly so from a larger supercell of 128 atoms", "program": "VASP 6.6.1, with our DFT code for the band edges and the permittivity, and pydefect 0.10.1 for the correction", "known_error": "Seven anion vacancies' levels were 0.6 eV from measured ones on average; formation energies were 0.5 eV off for Schottky and Frenkel pairs, nearly all in halides, and a like calculation of neutral oxygen vacancies was 0.8 eV off; those tests had no larger supercell."}, "notes": ["Charges from +2 to −2 were calculated, in a supercell of 48 atoms whose images lie 11.3 Å apart. There, at one mean-value k-point, away from Γ, VASP relaxed twelve defect structures with PBEsol, and then, with r²SCAN+rVV10, the best at each charge that the defect held. A relaxation stops, often at its first step in the second functional, once it is predicted to gain under 4 meV more in the first or 8 meV in the second, and that gain is counted. One that runs out of steps may have up to 50 meV left. The size correction (after Kumagai and Oba) uses a static permittivity of 13.5 to 16.0 by axis, from our DFT code's perturbation theory with r²SCAN. That functional gives this crystal a direct gap of only 0.36 eV, so the permittivity is a rough one, from a coarse k-mesh that avoids the points of high symmetry.", "The remaining notes are on the crystal's structure and ground state.", "The ground state's two gaps alone don't show whether spin–orbit coupling has inverted the bands.", "r²SCAN+rVV10 puts Cu's and Ag's filled d levels too high, so such a compound's gap is typically 0.6 to 1.1 eV too narrow, and can close.", "With spin–orbit coupling a gap in r²SCAN+rVV10 is usually too narrow, unless the bands are inverted, so it needn't be nearer the real one than the gap without."], "caution": "Some of these results are doubtful; see the notes after them.", "structure": {"cell": {"a": 6.116, "c": 11.78}, "sites": [["Cu", "4d", 0, 0.5, 0.25], ["Hg", "2a", 0, 0, 0], ["Si", "2b", 0, 0, 0.5], ["Te", "8i", 0.2295, 0.2295, 0.3646]], "relaxed_in": "r²SCAN+rVV10", "starting_structure": "a calculated one from the Materials Project"}, "values": {"host_band_gap_eV": 0.84, "stable_charges": null, "transition_levels": [{"charges": "0/-1", "above_valence_band_eV": null, "below_conduction_band_eV": null}, {"charges": "-1/-2", "above_valence_band_eV": null, "below_conduction_band_eV": null}], "formation_energy_with_fermi_level_at_valence_band_top_eV": {"0": null, "-1": null, "-2": 3.21}, "formation_energy_with_fermi_level_in_mid_gap_eV": null, "growth_for_these_energies": {"favours_the_defect": "most", "chemical_potentials_from_elements_at_0_K_eV": {"Te": -0.14}, "in_equilibrium_with": ["solid Cu₄Si from our own calculations", "solid Hg₂SiTe₄ (structure by analogy)"]}, "opposite_growth": {"chemical_potentials_from_elements_at_0_K_eV": {"Te": -0.13}, "in_equilibrium_with": ["solid HgTe from the Materials Project", "solid Cu₃SiTe₄ from Alexandria", "solid Hg₂SiTe₄ (structure by analogy)"], "adds_to_formation_energy_eV": 0.01}, "unpaired_electrons": {"0": 0, "-1": 1, "-2": 0}}, "ground_state": {"method": "r²SCAN+rVV10", "program": "our DFT code", "energy_above_hull_meV_per_atom": 0, "magnetic_order": "none"}, "notes_on_the_results": {"notes": ["Aligned by the mean electrostatic potential, HSE06's valence-band top lies 0.41 eV below r²SCAN+rVV10's, and its conduction-band bottom 0.14 eV above r²SCAN+rVV10's, whose gap is 0.30 eV with the supercell's settings. These values leave out spin–orbit coupling, which narrows the ground state's gap by 0.16 eV. Unless it is said below, a deep level stays put while those edges move, so its depth changes by that edge's shift.", "With r²SCAN+rVV10, VASP also relaxed the states that are stable or nearly so in a larger supercell, of 128 atoms whose images lie 17.0 Å apart, and corrected them likewise. That changed their energies by −0.01 eV at 0, +0.22 eV at −1 and +0.30 eV at −2. The results include those changes, while the structures, the relaxation that follows a capture and any other state's energy are the first cell's. Counting from the valence-band top, the first cell alone gave (0/−1) at 0.24 eV; (−1/−2) at 0.46 eV. Not all of that is settled. A still larger cell might move (0/−1) and the formation energy by up to as much again, either way.", "At a charge of −1 the hole has a wide orbital made of the band's own states, so that hole's energy is counted from the valence-band top, and moves with it from r²SCAN to HSE06. It isn't clear whether one of its orbitals shifts with a band edge from r²SCAN to HSE06, which leaves its acceptor level (between 0.06 and 0.47 eV above the valence-band top), its formation energy and its level (−1/−2) unsettled.", "At a charge of 0, its nearest Si (at first 2.55 Å away) moves about 0.5 Å inwards, its 2 nearest Cu (at first 2.56 Å away) move about 0.55 Å outwards, and its nearest Hg (at first 2.83 Å away) moves about 0.45 Å outwards. At a charge of −1, with one unpaired electron and 35% of the atoms' spin on one Si, one Hg and one Te, one Hg atom nearby moves 2.9 Å, into the empty site, and then has 2 Cu at 2.69 Å and 1 Si at 2.71 Å. At a charge of −2, one Hg atom nearby moves 2.7 Å, into the empty site, and then has 2 Cu at 2.68 Å and 1 Si at 2.84 Å.", "The following capture's numbers are only for information, and aren't settled, since the energy of one of its two charges isn't. At a charge of −1 the defect can capture a hole from the valence-band top, which frees 0.47 eV. Its luminescence isn't settled, since with the atoms held the charge of 0 came out below its relaxed state, so these numbers are only for information. The relaxation is −0.71 eV within the cell, and −0.69 eV with the correction for its size, which would put the emission's peak at 1.16 eV.", "At a charge of 0 the search missed a lower structure, that of the next charge, so its energy and levels aren't settled. That charge may be the lowest in mid-gap, so the energy there isn't settled.", "These numbers aren't settled, and are only for information. The charges that came out stable are 0, −1 and −2. With the Fermi level at the valence-band top, the formation energy came out at 2.20 eV at a charge of 0 and 2.67 eV at −1. Counted from the valence-band top, the runs put the level (0/−1) at 0.47 eV and the level (−1/−2) at 0.54 eV. In mid-gap the formation energy came out at 2.20 eV.", "At a charge of −1 and −2 it has in effect become Hg on Te's site beside a vacancy of Hg. No barrier to that change was calculated, so a plain vacancy may persist, with other levels. Only the nearest neighbours are listed, so longer bonds may be left out."]}, "run_times": {"this_property": ["Our DFT code, r²SCAN single point, 2 runs (8 atoms): 7 s (75 k-points) and 16 s (200 k-points) on 4 vCPUs (AMD EPYC).", "Our DFT code, r²SCAN single point with band energies, 4 runs (8 atoms, 5×5×5 k-mesh): from 11 s (bands at 3 k-points) to 19 s (bands at 70 k-points) on 4 vCPUs (AMD EPYC), summing to 55 s.", "Our DFT code, HSE06 single point with band energies (8 atoms, 75 k-points, bands at 2 k-points): 59 s on 16 vCPUs (AMD EPYC).", "Our DFT code, HSE06 single point (8 atoms, 75 k-points): 40 s on 16 vCPUs (AMD EPYC).", "Our DFT code, r²SCAN DFPT permittivity and Born charges with their ground state (8 atoms, 75 k-points): 3.9 min on 16 vCPUs (AMD EPYC).", "Our DFT code, r²SCAN DFPT Γ-point phonons with their ground state (8 atoms, 75 k-points): 12 min on 16 vCPUs (AMD EPYC).", "pydefect, finite-size charge corrections, 14 runs: 2 to 3 s each on 4 vCPUs, summing to 33 s.", "Its runs, timed or not, include those on the perfect crystal, and any on an element, but not those behind its hull of competing phases."]}}